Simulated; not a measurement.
{"formula": "GaGeAsS", "space_group": "P3m1", "property": "phonon spectrum", "method": {"name": "harmonic phonons by finite displacements in r²SCAN+rVV10", "program": "The DFT code for the forces and phonopy 4.13 for the dynamical matrices, with our own scripts for the force constants, their interpolation and the sums", "known_error": "In our tests of r²SCAN on insulators without moments, the highest optical frequency at Γ, without any longitudinal shift, was typically 1.3% from the measured one (91 crystals) and the entropy at 298 K 1.2% (62), with nine in ten within about 6 and 4%, but one soft polar mode was 30% too low. Those tests had phonopy's usual interpolation, and not this one, which hasn't been tested against measurement. It's least sure for the softest sound waves, which it can make too stiff or too soft, and so for the displacements, above all in layers, chains or molecules."}, "notes": ["The force constants are from frozen waves at 4 distinct wavevectors, on a superlattice that is at least 7 Å across.", "The LO–TO splitting is from Born charges and ε∞ found by perturbation theory with r²SCAN.", "The optical frequencies at Γ are without the shift of the longitudinal modes.", "The sums over the modes are given whether or not the crystal survives to each temperature, and leave out anharmonicity and thermal expansion.", "An instability between the calculated wavevectors could be missed, as could a weak one to a uniform strain.", "The Debye temperature is that of a Debye spectrum with the same mean frequency, and can lie far from the usual one, which rests on the sound waves.", "The remaining notes are on the crystal's structure and ground state.", "The gap in r²SCAN+rVV10 is typically 20 to 30% too narrow, by our tests."], "caution": "Some of these results are doubtful; see the notes after them.", "values": {"has_imaginary_modes": false, "highest_frequency_cm-1": 340, "optical_frequencies_at_gamma_cm-1": [67, 67, 164, 272, 272, 279, 279, 288, 333], "highest_longitudinal_frequency_at_gamma_cm-1": 336, "frequencies_at_zone_boundary_cm-1": {"A": [21, 21, 35, 65, 65, 158, 271, 271, 280, 280, 294, 336], "L": [66, 73, 96, 107, 163, 200, 261, 261, 279, 284, 294, 340], "M": [74, 76, 92, 106, 160, 198, 260, 260, 281, 284, 293, 340]}, "dispersion_cm-1": {"(ζ, 0, 0)": {"ζ = 0": [0, 0, 0, 67, 67, 164, 272, 272, 279, 288, 312, 333], "ζ = 1/8*": [23, 34, 60, 75, 95, 161, 271, 274, 279, 283, 315, 330], "ζ = 1/4*": [46, 59, 90, 96, 137, 166, 265, 266, 279, 282, 312, 332], "ζ = 3/8*": [66, 72, 96, 102, 157, 187, 260, 262, 280, 280, 302, 338], "ζ = 1/2": [74, 76, 92, 106, 160, 198, 260, 260, 281, 284, 293, 340]}, "(ζ, ζ, 0)": {"ζ = 0": [0, 0, 0, 67, 67, 164, 272, 272, 279, 288, 312, 333], "ζ = 1/6*": [48, 76, 97, 106, 138, 169, 261, 268, 280, 282, 310, 331], "ζ = 1/4*": [63, 88, 101, 130, 159, 186, 257, 265, 276, 285, 299, 332], "ζ = 1/3*": [68, 87, 97, 147, 171, 190, 252, 265, 276, 280, 300, 330], "ζ = 1/2": [74, 76, 92, 106, 160, 198, 260, 260, 281, 284, 293, 340]}, "(0, 0, ζ)": {"ζ = 0": [0, 0, 0, 67, 67, 164, 272, 272, 279, 279, 292, 336], "ζ = 1/8*": [8, 8, 13, 67, 67, 163, 272, 272, 279, 279, 293, 336], "ζ = 1/4*": [15, 15, 24, 66, 66, 161, 271, 271, 280, 280, 293, 336], "ζ = 3/8*": [19, 19, 32, 66, 66, 159, 271, 271, 280, 280, 294, 336], "ζ = 1/2": [21, 21, 35, 65, 65, 158, 271, 271, 280, 280, 294, 336]}}, "density_of_states": {"bin_width_cm-1": 20, "percent_of_modes": [0, 2, 4, 9, 13, 5, 3, 5, 5, 5, 0, 0, 4, 19, 14, 5, 8, 0]}, "mean_frequency_cm-1": 198, "mean_frequency_by_element_cm-1": {"Ga": 171, "Ge": 199, "As": 175, "S": 247}, "debye_temperature_of_the_mean_frequency_K": 380, "widest_gap_cm-1": 51, "branch_groups": [{"branches": 6, "range_cm-1": [0, 200], "kinetic_energy_percent": {"Ga": 35, "As": 30, "Ge": 21, "S": 14}}, {"branches": 5, "range_cm-1": [251, 315], "kinetic_energy_percent": {"S": 35, "Ge": 30, "As": 22, "Ga": 12}}, {"branches": 1, "range_cm-1": [328, 340], "kinetic_energy_percent": {"S": 43, "Ga": 28, "Ge": 23}}], "zero_point_energy_meV_per_atom": 36.8, "vibrational_free_energy_meV_per_atom": {"50 K": 36, "100 K": 33, "200 K": 15, "298 K": -13, "600 K": -139, "1000 K": -366}, "vibrational_entropy_J_per_K_mol_atoms": {"50 K": 3.8, "100 K": 10.6, "200 K": 22.6, "298 K": 31.3, "600 K": 47.9, "1000 K": 60.5}, "isochoric_heat_capacity_J_per_K_mol_atoms": {"50 K": 6.5, "100 K": 13.6, "200 K": 20.6, "298 K": 22.8, "600 K": 24.4, "1000 K": 24.7}, "isochoric_specific_heat_at_298_K_J_per_g_K": 0.366, "mean_on_site_force_constant_N_per_m": {"Ga": 156, "Ge": 211, "As": 170, "S": 129}, "rms_displacement_along_one_axis_at_298_K_Å": {"Ga": 0.108, "Ge": 0.106, "As": 0.106, "S": 0.107}, "rms_displacement_along_one_axis_at_0_K_Å": {"Ga": 0.045, "Ge": 0.043, "As": 0.043, "S": 0.053}, "rms_displacement_by_axis_at_298_K_Å": {"Ga": {"c": 0.125, "perpendicular to c": 0.098}, "Ge": {"c": 0.124, "perpendicular to c": 0.095}, "As": {"c": 0.118, "perpendicular to c": 0.1}, "S": {"c": 0.129, "perpendicular to c": 0.094}}}, "structure": {"cell": {"a": 3.701, "c": 7.781}, "sites": [["Ga", "1a", 0, 0, 0], ["Ge", "1a", 0, 0, 0.3117], ["As", "1b", "1/3", "2/3", 0.4587], ["S", "1c", "2/3", "1/3", 0.8719]], "relaxed_in": "r²SCAN+rVV10", "starting_structure": "a calculated one from the Alexandria database"}, "ground_state": {"method": "r²SCAN+rVV10", "program": "dft", "energy_above_hull_meV_per_atom": 42, "magnetic_order": "none"}, "notes_on_the_results": {"notes": ["For the interpolation, each force constant, apart from the dipoles' part, which is summed by Ewald's method, is shared among its pair's periodic images, with weights that fall as the seventh power of their distance, and the shares are then adjusted to meet Born and Huang's conditions of rotational invariance and zero stress. That leaves the modes at the superlattice's own wavevectors as they were calculated.", "The zone's boundary is listed only where a wave doubles the cell. The softest mode there has 31% of its kinetic energy on As, 30% on Ge, 27% on Ga and 12% on S, and moves the atoms mostly perpendicular to c.", "The displacements are rough, since they rest on long waves that slide layers, chains or molecules past one another.", "The dispersion's lines are in the reciprocal axes of the conventional cell, and run from Γ up to the wave that doubles the primitive cell. A point with * is interpolated, which is least sure for the lowest branches, and can make a real mode imaginary, or an imaginary one real. At ζ = 0 the longitudinal modes have their shift for that direction. On a superlattice under 10 Å across, a low mode with * can be off by half or more, as one was in our test of HfVGe."]}, "run_times": {"this_property": ["r²SCAN+rVV10 single point, 9 runs (4 atoms, 400 k-points): 9 to 18 s each on 4 vCPUs (AMD EPYC), summing to 2.4 min.", "r²SCAN+rVV10 single point, 20 runs (8 atoms, 200 k-points): 7 to 13 s each on 16 vCPUs (AMD EPYC), summing to 3.3 min.", "r²SCAN DFPT permittivity and Born charges with their ground state (4 atoms, 243 k-points, 1,125-point k-mesh for the density and further k-points of its own for the field's response): 82 s on 4 vCPUs (AMD EPYC).", "phonopy, phonon spectrum and thermal properties from given force constants (4 atoms): 3 s on 4 vCPUs (Intel Xeon).", "phonopy, phonon spectrum and thermal properties from given force constants (4 atoms): 4 s on 1 vCPU (Intel Xeon).", "phonopy, phonon density of states from given force constants (4 atoms): 2 s on 1 vCPU (Intel Xeon).", "phonopy, phonon dispersion from given force constants (4 atoms): 1 s on 1 vCPU (Intel Xeon).", "Together these used 69 vCPU-minutes."]}}